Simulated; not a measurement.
{"formula": "Y4Ga2O9", "space_group": "P2_1/c", "property": "point defect", "of": {"defect": "Y on Ga's site", "site": ["Ga", "4e", 0.0851, 0.6729, 0.3914]}, "method": {"name": "r²SCAN supercell at one k-point, searched from several starting structures in PBEsol, corrected for its size, and set against HSE06's band edges", "program": "VASP 6.6.1, with our DFT code for the band edges and the permittivity, and pydefect 0.10.1 for the correction", "known_error": "This sort of defect wasn't checked systematically, but donors' levels deeper than 0.1 eV were 0.4 eV from measured ones on average, and anion vacancies' 0.6 eV, and localised holes were up to 0.8 eV too deep; formation energies were 0.5 eV off for Schottky and Frenkel pairs, nearly all in halides, and a like calculation of neutral oxygen vacancies was 0.8 eV off."}, "notes": ["The remaining notes are on the crystal's structure and ground state.", "The gap in r²SCAN is typically 20 to 30% too narrow, by our tests."], "caution": "Some of these results are doubtful; see the notes after them.", "structure": {"cell": {"a": 7.359, "b": 10.535, "c": 11.307, "beta": 107.87}, "sites": [["Y", "4e", 0.0841, 0.115, 0.4095], ["Y", "4e", 0.236, 0.6183, 0.7201], ["Y", "4e", 0.2741, 0.1001, 0.7995], ["Y", "4e", 0.4079, 0.6309, 0.058], ["Ga", "4e", 0.0851, 0.6729, 0.3914], ["Ga", "4e", 0.4463, 0.1678, 0.1209], ["O", "4e", 0.0251, 0.5149, 0.3266], ["O", "4e", 0.0351, 0.2345, 0.7478], ["O", "4e", 0.1179, 0.7393, 0.5455], ["O", "4e", 0.1882, 0.0058, 0.6052], ["O", "4e", 0.3136, 0.2356, 0.9719], ["O", "4e", 0.3213, 0.7315, 0.387], ["O", "4e", 0.3342, 0.0009, 0.3915], ["O", "4e", 0.4333, -0.0018, 0.141], ["O", "4e", 0.4783, 0.2467, 0.7688]], "relaxed_in": "r²SCAN", "starting_structure": "a calculated one from the Materials Project"}, "values": {"host_band_gap_eV": 5.34, "stable_charges": null, "transition_levels": [{"charges": "+3/+2", "above_valence_band_eV": null, "below_conduction_band_eV": null}, {"charges": "+2/+1", "above_valence_band_eV": null, "below_conduction_band_eV": null}, {"charges": "+1/0", "above_valence_band_eV": 1.22, "below_conduction_band_eV": 4.12, "kind": "hole localised at the defect"}, {"charges": "0/-2", "above_valence_band_eV": 4.44, "below_conduction_band_eV": 0.9}], "formation_energy_with_fermi_level_at_valence_band_top_eV": {"+3": -1.7, "+2": null, "+1": -0.29, "0": 0.93, "-1": 5.83, "-2": 9.8}, "formation_energy_with_fermi_level_in_mid_gap_eV": 0.93, "growth_for_these_energies": {"favours_the_defect": "most", "chemical_potentials_from_elements_at_0_K_eV": {"Y": -4.21, "Ga": 0.0}, "in_equilibrium_with": ["the phases into which the crystal would decompose, in its place", "solid Y₂O₃ from the Materials Project", "solid Y₃Ga₅O₁₂ from the Materials Project"]}, "unpaired_electrons": {"+3": 1, "+2": 0, "+1": 1, "0": 0, "-2": 0}, "capture_of_a_carrier": {"charge_before": -2, "captures": "hole", "zero_phonon_line_eV": 3.98, "relaxation_energy_eV": 1.5, "mean_phonon_energy_meV": 48, "huang_rhys_factor": 31.1, "classical_barrier_to_nonradiative_capture_eV": 1.02, "emission_peak_if_radiative_eV": 2.48, "emission_width_at_300_K_eV": 0.74}}, "ground_state": {"method": "r²SCAN", "program": "our DFT code", "energy_above_hull_meV_per_atom": 29, "magnetic_order": "none"}, "notes_on_the_results": {"notes": ["Charges from +4 to −2 were calculated, in a supercell of 120 atoms whose images lie 11.4 Å apart. There, at one mean-value k-point, away from Γ, VASP relaxed 25 defect structures with PBEsol, and then, with r²SCAN, the best at each charge that the defect held. A relaxation stops, often at its first step in the second functional, once it is predicted to gain under 4 meV more in the first or 8 meV in the second, and that gain is counted. One that runs out of steps may have up to 50 meV left. The size correction (after Kumagai and Oba) uses a static permittivity of 12.8 to 14.7 by axis. Of two sites it is on the one that is lowest at a charge of 0, by 0.52 eV in PBEsol. Its other charges were started only there, and on another site its levels may differ.", "Aligned by the mean electrostatic potential, HSE06's valence-band top lies 0.76 eV below r²SCAN's, and its conduction-band bottom 0.31 eV above r²SCAN's, whose gap is 4.26 eV with the supercell's settings. Unless it is said below, a deep level stays put while those edges move, so its depth changes by that edge's shift.", "The charges' crossing (+3/0) lies 0.88 eV above the valence-band top. At the level (+1/0) the hole is localised on a pair of O that were 2.62 Å apart. Its energy is taken from the orbital that it empties, in the distorted cell with that orbital filled, since r²SCAN would spread it out, and moves with the valence-band top from r²SCAN to HSE06. The level (0/−2) takes more than one electron at once (negative U), and there the charge −1 lies 0.46 eV higher.", "At a charge of 0, it has 5 O at 2.12 to 2.38 Å, where Ga had 4 O at 1.82 to 1.86 Å, and lies 0.6 Å off the site, and one O atom has moved 0.8 Å towards the defect's site. At a charge of −2, it has 5 O at 2.15 to 2.32 Å, where Ga had 4 O at 1.82 to 1.86 Å, and lies 0.7 Å off the site, and 2 O atoms have moved 0.7 to 0.9 Å towards the defect's site. At a charge of +3, with one unpaired electron and 82% of the atoms' spin on two O, it has 6 O at 2.14 to 2.59 Å, where Ga had 4 O at 1.82 to 1.86 Å, and lies 1.3 Å off the site, and one O atom has moved 1.0 Å towards the defect's site, and two O have formed a bond of 1.36 Å. At a charge of +1 the defect has the localised hole. It is shared by two O, which close from 2.62 to 2.29 Å and hold 39% and 36% of its orbital.", "At a charge of +2 it or the atoms near it can rearrange, but the best such structure that was found misses being stable by 0.37 eV where it comes nearest: it has 6 O at 2.14 to 2.42 Å, where Ga had 4 O at 1.82 to 1.86 Å, and lies 1.3 Å off the site, and one O atom has moved 1.4 Å off its site, and two O have formed a bond of 1.51 Å.", "These energies put the crystal 29 meV per atom above its competing phases of other formulas, which is within the functional's error, so it is taken as level with them, which narrows the chemical potentials' range or fixes them.", "At a charge of −2 the defect can capture a hole from the valence-band top, which frees 3.98 eV. The atoms then move, by 6.0 amu^½ Å in mass-weighted distance, and give 1.50 eV to phonons, so the emission peaks at 2.48 eV. Of that relaxation, 0.19 eV is the correction for the cell's size, mostly for the ions' polarisation beyond it. The motion and its forces are only those within the cell. By the forces that set off that motion, the phonons' mean energy is 48 meV, and so the Huang–Rhys factor is 31. That makes the band 0.63 eV wide at half its height in the cold, and 0.74 eV at 300 K. The two states' parabolas cross 1.0 eV up, which is the classical barrier to capture without light. Any error in HSE06's gap passes into these energies. This capture is at the level (−1/−2), 3.98 eV above the valence-band top and 1.36 eV below the conduction-band bottom. That isn't among the levels above, since the state at a charge of −1 misses being stable by 0.46 eV where it comes nearest. In that state, with one unpaired electron and 73% of the atoms' spin on two Ga and four O, it has 5 O at 2.13 to 2.35 Å, where Ga had 4 O at 1.82 to 1.86 Å, and lies 0.6 Å off the site, and one O atom has moved 0.9 Å towards the defect's site. Stiff modes rule the phonons' mean energy, so the Huang–Rhys factor is a lower bound. The hole is taken from its band's edge, though by this method it first traps itself in this crystal, by 0.83 eV, which would lower the zero-phonon line by as much. In our tests in GaN, this method's emission peaks were 0.15 to 0.9 eV too low.", "The closed shell at a charge of +2 came out unstable beside a stable open one, from whose structure it wasn't started. So a lower form or spin of it may have been missed, and its energy and levels aren't settled. By this method a hole also traps itself in the perfect crystal, by 0.83 eV, so no more than the rest of its depth binds it to the defect.", "These numbers aren't settled, and are only for information. The charges that came out stable are +3, +1, 0 and −2. With the Fermi level at the valence-band top, the formation energy came out at −0.63 eV at a charge of +2. Counted from the valence-band top, the runs put the level (+3/+1) at 0.71 eV.", "O₂ is taken as no richer than at 1000 K and 1 bar, and all else is at 0 K. With the Fermi level less than 0.57 eV above the valence-band top, or less than 0.43 eV below the conduction-band bottom, its energy is below zero, so it would form until it had pushed the Fermi level back.", "By this method, but for the move of the conduction-band bottom to HSE06's, the last electron at a charge of −2 is bound hardly more deeply, if at all, than one that traps itself in the perfect crystal, which gains 0.65 eV with its self-interaction avoided. So it may belong or pass to the host, and that charge may not be stable. An electron that might trap itself beside it wasn't sought. This Y has its usual valence at a charge of 0, so at −2 the last electrons may be trapped on the host's atoms beside it. Only the nearest neighbours are listed, so longer bonds may be left out. Where Y has a partly filled d shell, its levels are less sure, since r²SCAN misplaces such a shell. HSE06 often makes so wide a gap too narrow, by a few tenths of an eV or, in the widest, by over 2 eV, so levels may lie further from one edge or both than is given, and one just inside the true gap may be missed. The edges' error also passes into the formation energies of charged states, and of those with a shallow or localised carrier."]}, "run_times": {"this_property": ["Our DFT code, r²SCAN single point (60 atoms, 12 k-points): 13 s on 16 vCPUs (Intel Xeon).", "Our DFT code, HSE06 single point with band energies (60 atoms, 6 k-points, bands at 1 k-point): 2.7 min on 32 vCPUs (Intel Xeon).", "Our DFT code, r²SCAN single point with band energies (60 atoms, 24 k-points, bands at 4 k-points): 22 s on 16 vCPUs (Intel Xeon).", "Our DFT code, r²SCAN DFPT Γ-point phonons, permittivity and Born charges with their ground state (60 atoms, 12 k-points, further k-points of its own for the field's response): 8.4 min on 16 vCPUs (Intel Xeon).", "pydefect, finite-size charge corrections, 35 runs: 2 to 4 s each on 4 vCPUs, summing to 90 s.", "Its runs, timed or not, include those on the perfect crystal, and any on an element, but not those behind its hull of competing phases."]}}